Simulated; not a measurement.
{"formula": "Pd2CrSe4", "space_group": "P4_122", "property": "relaxed structure and formation energy", "method": {"name": "r²SCAN", "program": "dft", "known_error": "On magnetic metals in our tests, it missed measured formation enthalpies by 0.08 eV per atom and volumes by 2% on average. Its competing phases and elements may have used any of our builds. Put on one zero, their energies agreed within 0.13 meV per atom in nine of ten, but about one magnetic run in fifty ended in another state."}, "notes": ["A learned potential took the relaxation's first steps, and DFT finished it. No distortion of lower symmetry was looked for, except any that an order of spins or orbitals brings, so the crystal may be unstable against one.", "The hull is built from a list of measured and predicted phases of these elements, in the same method. Most of those were relaxed by a learned potential and then loosely by DFT, which in a few left the potential's cell as it was.", "In our tests the cohesive energies of 22 transition metals missed by 0.4 eV per atom on average, and a compound carries its elements' errors in proportion.", "The states at the Fermi level are averaged over about 0.1 eV.", "A label such as Pd1 counts that element's sites, in the structure's order.", "Our list of phases has no other structure of this formula, so none was compared.", "Without a U, r²SCAN can turn an insulating sulfide or selenide with moments into a metal, as r²SCAN did GaV₄S₈ in our tests, though most such metals had no gap in HSE06 either.", "r²SCAN can give a metal moments that are too large, or that the real one lacks, and can choose the wrong order."], "caution": "Some of these results are doubtful; see the notes after them.", "structure": {"cell": {"a": 7.426, "c": 10.536}, "sites": [["Pd", "4a", 0, 0.2565, 0], ["Pd", "4c", 0.2421, 0.2421, 0.375], ["Cr", "4b", 0.5, 0.2561, 0], ["Se", "8d", 0.0247, 0.2514, 0.7608], ["Se", "8d", 0.2521, 0.4867, 0.9895]], "relaxed_in": "r²SCAN", "before_relaxation": {"source": "a calculated one from the Alexandria database", "space_group": "P4_122", "cell": {"a": 7.468, "c": 10.57}, "sites": [["Pd", "4a", 0, 0.2586, 0], ["Pd", "4c", 0.2409, 0.2409, 0.375], ["Cr", "4b", 0.5, 0.2589, 0], ["Se", "8d", 0.0285, 0.2542, 0.76], ["Se", "8d", 0.2545, 0.4881, 0.9884]]}}, "values": {"formation_energy_eV_per_atom": -0.492, "energy_above_hull_meV_per_atom": 43, "cohesive_energy_eV_per_atom": 3.61, "band_gap_eV": 0.0, "states_at_fermi_level_per_eV_per_atom": 0.38, "unenhanced_sommerfeld_coefficient_mJ_per_K2_per_mol_of_atoms": 0.89, "density_g_per_cm3": 6.64, "volume_Å3_per_atom": 20.75, "magnetic_order": "antiferromagnetic", "kind_of_order_is_decided_in_this_method": false, "net_moment_μB_per_formula_unit": 0.0, "dimensions_of_bonding": 3, "is_polar": false, "nearest_neighbours_Å": {"Pd–Se": 2.44, "Cr–Se": 2.52}, "neighbours": {"Pd1": "6 Se (2 at 2.53 and 4 at 2.54 Å) [PdSe₆ octahedron, angles 84 to 96°]", "Pd2": "4 Se (2 at 2.44 and 2 at 2.47 Å) [PdSe₄ tetrahedron, angles 107 to 113°]", "Cr": "6 Se (4 at 2.52 and 2 at 2.53 Å) [CrSe₆ octahedron, angles 85 to 95°]", "Se1": "3 Pd (1 at 2.44, 1 at 2.53 and 1 at 2.54 Å) and 1 Cr at 2.52 Å", "Se2": "2 Pd at 2.47 and 2.54 Å and 2 Cr at 2.52 and 2.53 Å"}, "shortest_distances_of_other_pairs_Å": {"Cr–Cr": 3.67, "Pd–Cr": 3.71, "Pd–Pd": 3.77}, "lowest_mixture_of_other_formulas": [{"formula": "PdSe", "space_group": "P4_2/m", "share_of_atoms": 0.429, "formation_energy_eV_per_atom": -0.389, "structure_is_from": "the Materials Project"}, {"formula": "Cr2Se3", "space_group": "R-3", "share_of_atoms": 0.357, "formation_energy_eV_per_atom": -0.834, "structure_is_from": "the Materials Project"}, {"formula": "PdSe2", "space_group": "Pbca", "share_of_atoms": 0.214, "formation_energy_eV_per_atom": -0.325, "structure_is_from": "the Materials Project"}], "energy_above_that_mixture_meV_per_atom": 43}, "notes_on_the_results": {"notes": ["Through its 6 Se, Pd1 shares edges with 2 Pd and 4 Cr, and corners with 6 Pd (Pd–Se–Pd 120 to 122°). Through its 4 Se, Pd2 shares corners with 6 Pd (Pd–Se–Pd 120 to 122°) and 6 Cr. Through its 6 Se, Cr shares edges with 4 Pd and 2 Cr, and corners with 6 Pd.", "The formation energy is relative to fcc Pd (ferromagnetic in r²SCAN, unlike the real metal; the moments lower that metal by about 10 meV per Pd atom), antiferromagnetic bcc Cr and trigonal Se.", "The magnetic order is undecided, since the lowest states are too close to rank with confidence."]}, "run_times": {"relaxation_and_ground_state": ["The learned potential PET-OMat, first guess at the structure, which DFT may not use (28 atoms): 9 s on 4 vCPUs (Intel Xeon).", "r²SCAN single point, 2 runs (28 atoms): 52 s (3×3×3 k-mesh, spin-polarised) and 61 s (64 k-points, light settings) on 4 vCPUs.", "r²SCAN single point, 10 runs (spin-polarised): from 25 s (28 atoms, 64 k-points, light settings) to 2.7 min (56 atoms, 96 k-points) on 16 vCPUs, summing to 11 min.", "r²SCAN relaxation (28 atoms, 64 k-points, spin-polarised, 5 steps): 58 s on 16 vCPUs (AMD EPYC).", "r²SCAN single point with band energies (56 atoms, 96 k-points, bands at 46 k-points, spin-polarised): 5.4 min on 16 vCPUs (AMD EPYC).", "Together these used 4.8 vCPU-hours."]}}